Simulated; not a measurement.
{"formula": "Sr3YFe2O9", "space_group": "P-3m1", "property": "magnetic ordering temperature, exchange couplings and magnons", "method": {"name": "r²SCAN linear response, with a classical Monte Carlo", "program": "The DFT code and UppASD 6.0.2"}, "notes": ["The spins are turned slightly, with all the electrons free to relax, and the energy is mapped on E = −Σ J e·e over pairs of unit vectors, so a positive J favours parallel spins.", "The response leaves out the U with which the crystal was relaxed.", "The Curie–Weiss temperature is much rougher than an ordering temperature, and can have the wrong sign where couplings compete.", "A coupling's neighbours are the number of such pairs that an atom of its first site has, on average.", "The remaining notes are on the crystal's structure and ground state.", "r²SCAN+U can choose the wrong magnetic order, or give one to a crystal that really has none."], "caution": "Some of these results are doubtful; see the notes after them.", "values": {"curie_temperature_K": 270, "mean_field_temperature_K": 391, "curie_weiss_temperature_K": 391, "model_keeps_the_order": true, "magnon_bandwidth_meV": 117, "spin_wave_stiffness_meV_Å2": 347, "exchange_stiffness_pJ_per_m": 5.1, "mean_spins_with_what_they_induce_μB": {"Fe": 3.5}, "chief_couplings": [{"pair": "Fe–Fe", "distance_Å": 3.94, "neighbours": 3, "J_meV": 29.3}, {"pair": "Fe–Fe", "distance_Å": 5.59, "neighbours": 6, "J_meV": -2.1}, {"pair": "Fe–Fe", "distance_Å": 5.73, "neighbours": 3, "J_meV": -2.6}, {"pair": "Fe–Fe", "distance_Å": 8.01, "neighbours": 3, "J_meV": 6.6}, {"pair": "Fe–Fe", "distance_Å": 11.94, "neighbours": 6, "J_meV": 1.7}, {"pair": "Fe–Fe", "distance_Å": 11.94, "neighbours": 6, "J_meV": 0.0}]}, "structure": {"cell": {"a": 5.587, "c": 6.997}, "sites": [["Sr", "1a", 0, 0, 0], ["Sr", "2d", "1/3", "2/3", 0.3046], ["Y", "1b", 0, 0, 0.5], ["Fe", "2d", "1/3", "2/3", 0.8387], ["O", "3e", 0.5, 0, 0], ["O", "6i", 0.1764, 0.8236, 0.6897]], "relaxed_in": "r²SCAN+U (U = 2.5 eV on Fe)", "starting_structure": "a calculated one from the Alexandria database"}, "ground_state": {"method": "r²SCAN+U", "program": "dft", "energy_above_hull_meV_per_atom": 77, "magnetic_order": "ferromagnetic"}, "notes_on_the_results": {"notes": ["An oxide or a halide without a gap is often a false metal, whose couplings can be far from the real crystal's.", "In this calculation it is a metal.", "All of one atom's couplings add up to: Fe +101 meV. The model fades them out between 12 and 24 Å, and each sum is of the faded ones, though the chief couplings are given whole.", "In the model this order is stable against every small turn, so no spiral, canting or other order lies lower.", "The magnons are from linear spin-wave theory without anisotropy. The higher magnons would be broadened by the electrons' spin flips.", "The response is on a k-mesh of 525 points, with a smearing of 0.1 eV.", "A metal's distant couplings converge slowly. In our test on 142 metals of up to 16 atoms, by the force theorem, a k-mesh 1.5 times as fine, with the couplings faded out by 36 Å, changed the mean-field temperature by a median 1%. It changed those stiffnesses and magnon speeds that we would give as values by a median 3%, and one in ten by over 14%, and it reversed the order's stability against small turns in 9 of the metals.", "The remaining notes are on the crystal's structure and ground state.", "The Fe ions lie on a symmetry axis and, by a rough count from the net moment, may have their d level partly filled, and no run started from a Jahn–Teller distortion that alternates from ion to ion. So r²SCAN+U could have missed a gap that needs such a distortion, or an order of the orbitals or charges.", "The crystal comes out as a metal with its U, which suits insulators: a U favours moments, and an order of charges or orbitals that would open a gap can be missed."]}, "run_times": {"this_property": ["r²SCAN single point (15 atoms, 100 k-points, spin-polarised, light settings): 17 s on 4 vCPUs (Intel Xeon).", "r²SCAN single point with exchange couplings (15 atoms, 525 k-points, spin-polarised): 8.7 min on 4 vCPUs (Intel Xeon).", "UppASD, classical Heisenberg Monte Carlo temperature scan with the model's ground state and spin waves (2 spins and 612 couplings per cell, supercells of some thousands of spins): 3.9 min on 2 vCPUs (AMD EPYC).", "Together these used 44 vCPU-minutes."]}}